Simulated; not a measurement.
{"formula": "NaCl", "space_group": "Fm-3m", "property": "the optical frequencies, with the atoms that move in each", "method": {"name": "lattice dynamics at Γ, starting from the crystal as relaxed in PBEsol", "program": "our DFT code", "run_in": "PBEsol", "as_run": ["Our DFT code calculated the vibrations at Γ by perturbation theory in PBEsol, for the relaxed crystal."], "in_general": "The harmonic frequencies at the zone centre of the primitive cell are calculated in the ground state's own method and magnetic order, for a metal or an insulator. They leave out the longitudinal shift, anharmonicity and the rest of the zone, so they can't show that a crystal is stable. Against 15 or more crystals' measurements, r²SCAN's and HSE06's highest frequency was typically 2 or 3% off, more if soft. Our DFT code gives the force constants, or VASP the forces on displaced atoms, from which our own scripts take them. The scripts impose the crystal's symmetry and the acoustic sum rule, and find the modes."}, "notes": ["Our DFT code calculated the vibrations at Γ by perturbation theory in PBEsol, for the relaxed crystal."], "structure": {"cell": {"a": 5.601}, "sites": [["Na", "4a", 0, 0, 0], ["Cl", "4b", 0.5, 0.5, 0.5]], "relaxed_in": "PBEsol", "starting_structure": "a measured one from the Crystallography Open Database"}, "values": {"lowest_optical_vibration_at_Γ_in_cm⁻¹": 166, "highest_vibration_at_Γ_without_the_longitudinal_shift_in_cm⁻¹": 166}, "notes_on_the_results": {"notes": ["Optical vibrations at Γ in cm⁻¹: 166 (×3). Its kinetic energy is 61% Na and 39% Cl. In a polar crystal these are the transverse frequencies.", "Each element's frequency in cm⁻¹, if one of its atoms moved in every primitive cell, all in step, with the other atoms held, as a root mean square over sites and directions: Na 130 and Cl 104. That leaves out the forces between an atom and its own copies, the nearest 4.0 Å away, so an atom that moved alone could be far faster. The root mean square of all the frequencies at Γ, with the three acoustic ones as zero, is 118 cm⁻¹."]}, "run_times": {"this_calculation": ["Our DFT code, PBEsol DFPT Γ-point phonons with their ground state (2 atoms, 6×6×6 k-mesh): 1 s on 4 vCPUs (Intel Xeon)."]}}